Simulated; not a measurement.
{"formula": "La6CuZn5", "space_group": "Immm", "property": "plasma frequency and Fermi velocity", "method": {"name": "r²SCAN", "program": "The DFT code and BoltzTraP2 26.3.1", "known_error": "In our tests on 28 metals, its plasma frequencies missed the measured ones by 13% in the median and were mostly too high, most of all in the magnets Fe and FeSn, at 1.7 and 2.6 times the measured."}, "notes": ["BoltzTraP2 interpolated the bands from 5617 irreducible k-points. The sums over the Fermi surface are at 300 K, without spin–orbit coupling. The plasma frequency is Drude's, unscreened. All electrons are taken to have one mean free path λ, which isn't calculated. Correlations that make electrons heavier are left out."], "structure": {"cell": {"a": 5.278, "b": 7.492, "c": 15.831}, "sites": [["La", "4g", 0, 0.2436, 0], ["La", "8l", 0, 0.2543, 0.3365], ["Cu", "2b", 0, 0.5, 0.5], ["Zn", "2c", 0.5, 0.5, 0], ["Zn", "4i", 0, 0, 0.1749], ["Zn", "4j", 0.5, 0, 0.3316]], "relaxed_in": "r²SCAN", "starting_structure": "a calculated one from the Alexandria database"}, "values": {"plasma_frequency_eV": 3.56, "rms_fermi_velocity_1e5_m_per_s": 3.73, "resistivity_times_mean_free_path_1e-16_ohm_m2": 16.7, "lowest_plasma_frequency_eV": 3.24, "highest_plasma_frequency_eV": 3.81, "resistivity_times_mean_free_path_along_best_axis_1e-16_ohm_m2": 14.8, "resistivity_times_mean_free_path_along_worst_axis_1e-16_ohm_m2": 18.9}, "ground_state": {"method": "r²SCAN", "program": "dft", "energy_above_hull_meV_per_atom": 12, "magnetic_order": "none"}, "notes_on_the_results": {"notes": ["The plasma frequency is 3.81 eV along a, 3.61 along c and 3.24 along b, with a root mean square of 3.56. On their own k-mesh, these sums have 0.91 states per eV and atom at the Fermi level.", "The resistivity times λ is 14.8 × 10⁻¹⁶ Ω m² along a, 16.8 along c and 18.9 along b, with a harmonic mean of 16.7."]}, "run_times": {"this_property": ["r²SCAN single point with band energies, 15 runs (12 atoms, 144 k-points): from 14 s (bands at 50 k-points) to 92 s (bands at 1,405 k-points) on 16 vCPUs (AMD EPYC), summing to 14 min.", "BoltzTraP2, band interpolation and Boltzmann transport, 5 runs (12 atoms, 9 bands): from 3 s (50 irreducible k-points) to 33 s (2,044 irreducible k-points) on 4 vCPUs (AMD EPYC), summing to 56 s.", "BoltzTraP2, band interpolation and Boltzmann transport (12 atoms, 9 bands, 5,617 irreducible k-points): 95 s on 32 vCPUs (Intel Xeon).", "Together these used 4.5 vCPU-hours."]}}